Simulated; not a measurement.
{"formula": "MoTe2", "space_group": "P-6m2", "property": "Seebeck coefficient against doping and temperature", "of": {"carriers": "holes"}, "method": {"name": "Boltzmann equation at a constant relaxation time, on r²SCAN's bands with spin–orbit coupling and without rVV10", "program": "The DFT code and BoltzTraP2 26.3.1", "known_error": "In our tests on 18 doped crystals with gaps under 1 eV in r²SCAN, it missed 76 measured coefficients by 24 μV/K in the median, and nine in ten by under 100."}, "notes": ["BoltzTraP2 interpolated the bands from 124 k-points that symmetry leaves distinct, and misses further points near the edges by about 2 meV.", "Each mass is that of one parabolic band with as many holes and the same conductivity or Seebeck coefficient. Those are of the holes alone, and count the undoped crystal's own among them.", "The values without an axis are for grains of all orientations side by side.", "While one sign of carrier conducts, the coefficient depends on how the relaxation time changes with energy, and not on its length. The second set of values has scattering in proportion to the density of states, which in doped crystals missed measurements by more, nearly always falling short, and sometimes had the wrong sign.", "Doping only moves the Fermi level in the static crystal's bands, which is crude at 10²¹ per cm³. Phonon drag and polarons are left out, and whether the crystal can be so doped or so heated isn't calculated.", "The remaining notes are on the crystal's structure and ground state.", "Without spin–orbit coupling, a narrow gap in r²SCAN+rVV10 of a compound of Sb, Te, Hg or Tl can be too wide as well as too narrow.", "With spin–orbit coupling a gap in r²SCAN+rVV10 is usually too narrow, so it needn't be nearer the real one than the gap without."], "caution": "Some of these results are doubtful; see the notes after them.", "structure": {"cell": {"a": 3.537, "c": 7.83}, "sites": [["Mo", "1a", 0, 0, 0], ["Te", "2h", "1/3", "2/3", 0.2294]], "relaxed_in": "r²SCAN+rVV10", "starting_structure": "a calculated one from the Alexandria database"}, "values": {"net_doping_per_cm3": [1e+18, 1e+19, 1e+20, 1e+21], "seebeck_coefficient_microvolt_per_K": {"300 K": [512, 316, 143, 48], "600 K": [616, 420, 231, 108], "900 K": [200, 486, 308, 159]}, "seebeck_coefficient_with_scattering_by_density_of_states_microvolt_per_K": {"300 K": [440, 247, 88, -18], "600 K": [541, 344, 158, 11], "900 K": [431, 402, 213, 49]}, "seebeck_coefficient_by_axis_microvolt_per_K": {"a": {"300 K": [514, 319, 145, 45], "600 K": [617, 420, 230, 103], "900 K": [266, 486, 305, 154]}, "c": {"300 K": [476, 280, 104, 108], "600 K": [611, 418, 244, 188], "900 K": [-320, 491, 365, 225]}}, "conductivity_over_relaxation_time_1e18_per_ohm_m_s": {"300 K": [0.029, 0.29, 2.6, 15], "600 K": [0.023, 0.23, 2.1, 15], "900 K": [0.037, 0.18, 1.7, 13]}, "conductivity_over_relaxation_time_by_axis_1e18_per_ohm_m_s": {"a": {"300 K": [0.041, 0.41, 3.7, 22], "600 K": [0.032, 0.32, 3.0, 21], "900 K": [0.05, 0.25, 2.4, 19]}, "c": {"300 K": [0.0055, 0.053, 0.39, 2.1], "600 K": [0.0034, 0.034, 0.3, 2.6], "900 K": [0.013, 0.031, 0.29, 2.9]}}, "undoped_seebeck_coefficient_microvolt_per_K": {"600 K": -212, "900 K": -170}, "undoped_seebeck_coefficient_with_scattering_by_density_of_states_microvolt_per_K": {"600 K": 455, "900 K": 256}, "undoped_seebeck_coefficient_by_axis_microvolt_per_K": {"a": {"600 K": -112, "900 K": -88}, "c": {"600 K": -805, "900 K": -593}}, "undoped_conductivity_over_relaxation_time_1e18_per_ohm_m_s": {"600 K": 0.00081, "900 K": 0.035}, "undoped_conductivity_over_relaxation_time_by_axis_1e18_per_ohm_m_s": {"a": {"600 K": 0.001, "900 K": 0.044}, "c": {"600 K": 0.00035, "900 K": 0.017}}, "undoped_carriers_of_each_sign_per_cm3": {"600 K": 1.5e+16, "900 K": 8.2e+17}, "fermi_level_below_the_valence_band_top_eV": {"300 K": [-0.09, -0.03, 0.05, 0.23], "600 K": [-0.24, -0.12, 0.01, 0.2], "900 K": [-0.4, -0.25, -0.07, 0.16]}, "conductivity_mass_in_electron_masses": {"300 K": [0.96, 0.97, 1.1, 1.9], "600 K": [1.2, 1.2, 1.3, 1.9], "900 K": [1.6, 1.6, 1.7, 2.1]}, "seebeck_mass_in_electron_masses": {"300 K": [1.2, 1.2, 1.2, 1.6], "600 K": [1.3, 1.3, 1.3, 2.0], "900 K": [1.6, 1.6, 1.7, 2.2]}, "highest_power_factor_over_relaxation_time_1e10_W_per_m_K2_s": {"300 K": 5.3, "600 K": 17, "900 K": 34}, "doping_at_that_power_factor_per_cm3": {"300 K": 1e+20, "600 K": 1e+21, "900 K": 1e+21}, "seebeck_coefficient_at_that_power_factor_microvolt_per_K": {"300 K": 143, "600 K": 108, "900 K": 159}, "gap_of_these_bands_eV": 1.0}, "ground_state": {"method": "r²SCAN+rVV10", "program": "dft", "energy_above_hull_meV_per_atom": 34, "magnetic_order": "none"}, "notes_on_the_results": {"notes": ["The undoped crystal's own electrons and holes change the coefficient by 10 μV/K or more up to 10¹⁹ per cm³ at 900 K, and the second set's often at heavier doping and lower temperature too. Those values hang on the gap, and on giving electrons and holes the same relaxation time. r²SCAN usually makes a gap too narrow. HSE06 gives these bands a gap of 1.25 eV.", "The bands have a gap of 1.00 eV, against a gap of 1.11 eV without spin–orbit coupling.", "Within 0.3 eV of their top, the valence bands have maxima at H (2 valleys, in one spin–orbit branch), at H (2 valleys, in one spin–orbit branch, 0.23 eV lower) and at A (one valley, 0.28 eV lower). Valleys with a barrier of under 15 meV between them count as one. Where the coupling parts the spins, a valley that is named for a point may lie beside it.", "The undoped values hang on the gap, and the coefficient above all on the assumption that electrons and holes have the same relaxation time. At 600 and 900 K the two sets disagree even in its sign, so the bands alone don't settle it. At 600 K they hold only for a perfect crystal, since a real one's defects can outnumber so few carriers. At 300 K the gap is too wide for the sums to give them.", "The highest power factor is sought among the dopings of 10¹⁷ to 10²¹ per cm³ that give the coefficient the carriers' own sign, and leave the Fermi level within 0.5 eV of the gap. At 600 and 900 K it is still rising at one of those limits.", "The remaining notes are on the crystal's structure and ground state.", "The crystal lies 34 meV per atom above another structure of this formula, a measured one (COD 9009147) in space group P6_3/mmc."]}, "run_times": {"this_property": ["r²SCAN single point, 2 runs (3 atoms): 5 s (147 k-points) and 6 s (605 k-points) on 4 vCPUs (AMD EPYC).", "r²SCAN single point with band energies, 3 runs (3 atoms, 147 k-points): from 5 s (bands at 14 k-points) to 7 s (bands at 78 k-points) on 4 vCPUs (AMD EPYC), summing to 18 s.", "r²SCAN+SOC single point with band energies, 3 runs (3 atoms, 147 k-points): from 13 s (bands at 7 k-points) to 28 s (bands at 97 k-points) on 4 vCPUs (Intel Xeon), summing to 56 s.", "BoltzTraP2, band interpolation and Boltzmann transport (3 atoms, 10 bands, 124 irreducible k-points): 8 s on 4 vCPUs (AMD EPYC).", "BoltzTraP2, band interpolation and search for valleys (3 atoms, 10 bands, 124 irreducible k-points): 4 s on 4 vCPUs (AMD EPYC).", "Together these used 6.5 vCPU-minutes."]}}